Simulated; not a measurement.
{"formula": "PbS", "space_group": "Fm-3m", "property": "the elastic constants, and the bulk, shear and Young's moduli", "method": {"name": "small strains, starting from the crystal as relaxed in RPBE", "program": "our DFT code", "run_in": "RPBE", "as_run": ["Our DFT code strained the relaxed crystal, in RPBE."], "in_general": "The cell is strained slightly along each independent direction, its atoms are relaxed, and the elastic constants are read from the stresses, in the ground state's own method and magnetic order. The moduli are Hill's means for a dense polycrystal at 0 K. They say how a perfect crystal gives at first, and nothing of when it yields or breaks. Our DFT code, VASP or ABINIT gives the forces and stresses, and our own scripts fit the constants to them. Outside our DFT code they also relax the atoms, and they correct VASP's stress for its cutoff."}, "notes": ["Our DFT code strained the relaxed crystal, in RPBE."], "structure": {"cell": {"a": 6.083}, "sites": [["Pb", "4a", 0, 0, 0], ["S", "4b", 0.5, 0.5, 0.5]], "relaxed_in": "RPBE", "starting_structure": "a measured one from the Crystallography Open Database"}, "values": {"bulk_modulus_in_GPa": 47, "shear_modulus_in_GPa": 28, "Young's_modulus_in_GPa": 71}, "notes_on_the_results": {"notes": ["Elastic constants in GPa (atoms relaxed under strains of about 1%): C₁₁ = 109, C₁₂ = 16.6, C₄₄ = 20.1.", "A polycrystal, by Hill's mean: bulk modulus 47.3 GPa, shear modulus 28.2 GPa, Young's modulus 70.5 GPa, Poisson's ratio 0.25."]}, "run_times": {"this_calculation": ["Our DFT code, RPBE relaxation in a fixed cell for the elastic constants, 2 runs (2 atoms, 1,024 k-points, 1 step): 2 to 3 s each on 4 vCPUs (Intel Xeon)."]}}